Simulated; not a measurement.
{"formula": "Mn6Ge2B", "space_group": "P-62m", "property": "dilute substitutional solute", "of": {"solute": "Ga"}, "method": {"name": "r²SCAN supercell, relaxed in a fixed cell and corrected for its strain", "program": "dft", "known_error": "In pure non-magnetic metals, plain r²SCAN missed 22 measured heats of solution by 0.13 eV on average and up to 0.5, 32 changes of volume by 0.6 Å³ and up to 3.8, with transition metals' the worst, and 18 bindings with a vacancy by 0.07 eV and up to 0.2, and all three heats at saturation were 0.3 to 0.7 eV too high; no compound was checked; no magnet was checked in this functional."}, "notes": ["One atom of Ga took the place of one of Ge or B or Mn in a ferromagnetic supercell of 81 atoms that repeats every 9.5 Å, and the atoms were relaxed in the fixed cell. Each of four unlike sites was calculated.", "An element's sites are numbered in the order in which the structure lists them.", "The remaining notes are on the crystal's structure and ground state.", "r²SCAN can give a metal moments that are too large, or that the real one lacks, and can choose the wrong order.", "r²SCAN's large moments on Mn made several metals' volumes over 5% too large in our tests."], "structure": {"cell": {"a": 6.468, "c": 3.176}, "sites": [["Mn", "3f", 0.2347, 0, 0], ["Mn", "3g", 0.6109, 0, 0.5], ["Ge", "2c", "1/3", "2/3", 0], ["B", "1b", 0, 0, 0.5]], "relaxed_in": "r²SCAN", "starting_structure": "a guess, made by putting other elements into another crystal's structure, and relaxing or resizing it with learned potentials"}, "values": {"replaces": "Ge", "heat_of_solution_from_its_element_eV": -0.26, "chemical_potential_of_the_replaced_atom_for_that_heat_from_its_element_eV": -0.48, "heat_of_solution_at_saturation_eV": 0.27, "change_of_volume_Å3_per_solute_atom": 2.0, "solute_moment_μB": -0.2}, "ground_state": {"method": "r²SCAN", "program": "dft", "energy_above_hull_meV_per_atom": 21, "magnetic_order": "ferromagnetic"}, "notes_on_the_results": {"notes": ["Its heat of solution on Ge is −0.26 eV, counted from α-Ga (space group Cmce), so dissolving it gives off heat. By these energies the host lies above a mixture of other phases, and so can't grow in equilibrium. The conditions that those would set stand in for its growth, and of them the one that favours the solute most is taken, with a chemical potential, counted from the element at 0 K, of −0.48 eV for Ge, in equilibrium with solid Mn₅Ge₂ from the Materials Project and solid Mn₄Ge from our own calculations. The heat would be −0.03 eV on B, 0.56 eV on Mn1 and 0.88 eV on Mn2, in the growth that favours each. So those differences needn't be site preferences. The Ga prefers the site of Ge to that of B by 0.23 eV where the host is grown poorest in Ge or B, and the site of Ge to that of B by 0.16 eV where it is poorest in Mn. At saturation the heat on Ge is 0.27 eV, with chemical potentials, counted from the elements at 0 K, of −0.42 eV for Ga and −0.36 eV for Ge, in equilibrium with solid Mn₅Ge₂ from the Materials Project, solid Mn₃Ga from the Materials Project and solid Mn₅Ge₃ from the Materials Project. The higher the heat at saturation, the less dissolves. The host lies 21 meV per atom above its competing phases of other formulas, and is taken as level with them for the chemical potentials, which is a convention: setting them by the host and some of those phases could move a heat by many times that much.", "With the Ga on Ge, relaxing moves the nearest atoms: 9 Mn by 0.02 Å outwards. The Ga stays on the site, and as nearest neighbours has 9 Mn at 2.56 Å. By the cell's stress and the host's bulk modulus, each atom of Ga would swell the crystal by 2.0 Å³, or 16% of a mean atom's volume. The Ga has a moment of 0.16 μB, against the host's. It changes the crystal's net moment by +0.38 μB.", "On B the Ga would change the volume by +13.4 Å³, has a moment of 0.13 μB against the host's, and has 9 Mn at 2.40 to 2.57 Å. On Mn1 it would change the volume by −1.1 Å³, has next to no moment, and has 2 B at 2.31 Å, 6 Mn at 2.62 to 2.67 Å and 2 Ge at 2.67 Å. On Mn2 it would change the volume by +1.1 Å³, has next to no moment, and has 4 Ge at 2.65 Å, 8 Mn at 2.68 to 3.17 Å and 1 B at 2.77 Å.", "No site between the atoms was calculated. Each cell was relaxed again after the Ga had been pushed 0.3 Å off its place, so that no symmetry could hold it. That gained no more than 0.02 eV. A lower form may still have been missed. Zero-point motion and the entropy of vibrations are left out."]}, "run_times": {"this_property": ["Choice of a supercell: 2 s on 16 vCPUs (Intel Xeon).", "r²SCAN single point, 7 runs (spin-polarised): from 21 s (9 atoms, 1,350 k-points) to 8.8 min (81 atoms, 150 k-points) on 16 vCPUs, summing to 26 min.", "r²SCAN relaxation in a fixed cell, 12 runs (81 atoms, 3×3×3 k-mesh, spin-polarised): from 92 s (4 steps) to 7.5 min (6 steps) on 16 vCPUs, summing to 44 min.", "Together these used 19 vCPU-hours.", "Its runs, timed or not, include those on the perfect crystal, but not any shared ones behind its elements' energies and its competing phases."]}}